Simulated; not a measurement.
{"material": "amorphous Ta₀.₉Si₀.₁O₂.₄₅ on GaN", "family": "amorphous insulators on GaN and silicon carbide", "design": {"channel": "GaN", "host": "Ta", "guest": "Si", "share": 0.1, "nitrogen": 0}, "what": "one periodic stack of amorphous Ta₀.₉Si₀.₁O₂.₄₅ and GaN(0001), with two interfaces", "formula": "Ga120Ta28H18N120O85Si3", "method": "Quenched from the melt with the learned potential PET-MAD, and partly relaxed in r²SCAN with the channel's inner planes held. The barriers use this stack's line-up, HSE06 edges for the channel, and dielectric-dependent PBE0 edges for the vibrating glass. The channel is two mirrored halves, whose backs are capped with hydrogen and face each other across a gap.", "check_against_measurements": {"summary": "Barriers for holes were compared with 18 photoemission values from three groups, mostly of simple oxides on GaN. A change of insulator within one group's values was 0.63 eV off, against 1.03 eV for predicting no change, but among the metal oxides alone it was hardly better than predicting no change. Barriers for electrons failed the same check (1.6 eV off, no better than no change), and oxynitrides, the interface's own dipole and the other properties are unchecked.", "properties": {"barrier for holes": {"bar": "missed, with an error in a change of 0.63 eV, where 0.5 was allowed and predicting no change gives 1.03", "least_change_taken_as_resolved": "0.65 eV"}}, "failed": {"barrier for electrons": "an error in a change of 1.63 eV, against a bar of 0.50 and 1.60 for predicting no change"}}, "known_limit": "Against 12 measured cases on GaN and SiC, ten of this method's conduction edges were within about 0.8 eV, as often high as low. MgO's was about 3 eV too low, and that of an oxide of Al and Ti 1.5 eV too high. So a change in the barrier for electrons between insulators was no better than predicting none.", "caveats": ["By our own rule, a cell is partly crystallised if its cations' strongest Bragg peak is over half a perfect crystal's. Glassy ones have 0.15 to 0.4 of it, and some lie between.", "The hybrid's gaps of these glasses can miss those of real films by about 2 eV either way. Silica's is 9.9 eV against a measured 8.9 (Afanas'ev and Stesmans, 2000), and MgO's barriers on GaN are 2.3 eV for holes and 0.1 for electrons, against a measured 1.2 and 2.8 (Supardan and colleagues, 2019)."], "against_photoemission": "This very pair wasn't compared. In the check's Ta₂O₅ on GaN, the insulator's conduction edge over the channel's valence edge is 0.78 eV above one group's measured value, and the barrier for holes is 0.44 eV above one group's measured value. This design may miss by another amount.", "quench_ps": 13.8, "partly_crystallised": false, "strongest_bragg_peak_of_the_cations": 0.424, "barriers_ev": {"electrons": 1.208, "holes": 1.428}, "r2scan_gap_at_one_k_point_ev": 2.397, "largest_force_left_ev_angstrom": 0.03, "structure_from_learned_potential": {"lattice_angstrom": [[9.567, 5.524, 0.0], [-9.567, 5.524, 0.0], [0.0, 0.0, 46.666]], "sites_fractional": [["Ga", 0.0044, 0.4994, 0.6032], ["Ga", 0.1697, 0.8279, 0.5984], ["Ga", 0.0032, 0.9963, 0.602], ["Ga", 0.1663, 0.3321, 0.6001], ["Ga", 0.335, 0.6646, 0.5972], ["Ga", 0.3346, 0.1627, 0.6012], ["Ga", 0.4979, 0.498, 0.6024], ["Ga", 0.668, 0.8343, 0.5967], ["Ga", 0.5041, 0.9987, 0.6026], ["Ga", 0.6705, 0.332, 0.6019], ["Ga", 0.8346, 0.6686, 0.6022], ["Ga", 0.8371, 0.1675, 0.5996], ["N", 0.1654, 0.661, 0.5859], ["N", 0.3369, 0.9966, 0.5875], ["N", 0.1675, 0.1635, 0.588], ["N", 0.335, 0.4968, 0.5863], ["N", 0.5009, 0.8343, 0.5862], ["N", 0.5024, 0.3325, 0.5888], ["N", 0.6654, 0.6624, 0.5877], ["N", 0.8409, 0.0023, 0.5866], ["N", 0.6671, 0.1645, 0.5873], ["N", 0.8374, 0.5026, 0.5888], ["N", 0.0027, 0.8318, 0.587], ["N", 0.0035, 0.3363, 0.5866], ["Ga", 0.1652, 0.6649, 0.5448], ["Ga", 0.3344, 0.9997, 0.5457], ["Ga", 0.1664, 0.1658, 0.546], ["Ga", 0.3338, 0.499, 0.5451], ["Ga", 0.4999, 0.8345, 0.5448], ["Ga", 0.5007, 0.3335, 0.5464], ["Ga", 0.6664, 0.6647, 0.5457], ["Ga", 0.8358, 0.0016, 0.5451], ["Ga", 0.6663, 0.1663, 0.5458], ["Ga", 0.8346, 0.5006, 0.5466], ["Ga", 0.9998, 0.8331, 0.5455], ["Ga", 0.0008, 0.3348, 0.5455], ["N", 0.0, 0.5, 0.5319], ["N", 0.1667, 0.8333, 0.5319], ["N", 0.0, 0.0, 0.5319], ["N", 0.1667, 0.3333, 0.5319], ["N", 0.3333, 0.6667, 0.5319], ["N", 0.3333, 0.1667, 0.5319], ["N", 0.5, 0.5, 0.5319], ["N", 0.6667, 0.8333, 0.5319], ["N", 0.5, 0.0, 0.5319], ["N", 0.6667, 0.3333, 0.5319], ["N", 0.8333, 0.6667, 0.5319], ["N", 0.8333, 0.1667, 0.5319], ["Ga", 0.0, 0.5, 0.4899], ["Ga", 0.1667, 0.8333, 0.4899], ["Ga", 0.0, 0.0, 0.4899], ["Ga", 0.1667, 0.3333, 0.4899], ["Ga", 0.3333, 0.6667, 0.4899], ["Ga", 0.3333, 0.1667, 0.4899], ["Ga", 0.5, 0.5, 0.4899], ["Ga", 0.6667, 0.8333, 0.4899], ["Ga", 0.5, 0.0, 0.4899], ["Ga", 0.6667, 0.3333, 0.4899], ["Ga", 0.8333, 0.6667, 0.4899], ["Ga", 0.8333, 0.1667, 0.4899], ["N", 0.1667, 0.6667, 0.4762], ["N", 0.3333, 1.0, 0.4762], ["N", 0.1667, 0.1667, 0.4762], ["N", 0.3333, 0.5, 0.4762], ["N", 0.5, 0.8333, 0.4762], ["N", 0.5, 0.3333, 0.4762], ["N", 0.6667, 0.6667, 0.4762], ["N", 0.8333, 1.0, 0.4762], ["N", 0.6667, 0.1667, 0.4762], ["N", 0.8333, 0.5, 0.4762], ["N", 0.0, 0.8333, 0.4762], ["N", 1.0, 0.3333, 0.4762], ["Ga", 0.1667, 0.6667, 0.4343], ["Ga", 0.3333, 1.0, 0.4343], ["Ga", 0.1667, 0.1667, 0.4343], ["Ga", 0.3333, 0.5, 0.4343], ["Ga", 0.5, 0.8333, 0.4343], ["Ga", 0.5, 0.3333, 0.4343], ["Ga", 0.6667, 0.6667, 0.4343], ["Ga", 0.8333, 1.0, 0.4343], ["Ga", 0.6667, 0.1667, 0.4343], ["Ga", 0.8333, 0.5, 0.4343], ["Ga", 0.0, 0.8333, 0.4343], ["Ga", 1.0, 0.3333, 0.4343], ["N", 0.0, 0.5, 0.4206], ["N", 0.1667, 0.8333, 0.4206], ["N", 0.0, 0.0, 0.4206], ["N", 0.1667, 0.3333, 0.4206], ["N", 0.3333, 0.6667, 0.4206], ["N", 0.3333, 0.1667, 0.4206], ["N", 0.5, 0.5, 0.4206], ["N", 0.6667, 0.8333, 0.4206], ["N", 0.5, 0.0, 0.4206], ["N", 0.6667, 0.3333, 0.4206], ["N", 0.8333, 0.6667, 0.4206], ["N", 0.8333, 0.1667, 0.4206], ["Ga", 0.0, 0.5, 0.3786], ["Ga", 0.1667, 0.8333, 0.3786], ["Ga", 0.0, 0.0, 0.3786], ["Ga", 0.1667, 0.3333, 0.3786], ["Ga", 0.3333, 0.6667, 0.3786], ["Ga", 0.3333, 0.1667, 0.3786], ["Ga", 0.5, 0.5, 0.3786], ["Ga", 0.6667, 0.8333, 0.3786], ["Ga", 0.5, 0.0, 0.3786], ["Ga", 0.6667, 0.3333, 0.3786], ["Ga", 0.8333, 0.6667, 0.3786], ["Ga", 0.8333, 0.1667, 0.3786], ["N", 0.1667, 0.6667, 0.3649], ["N", 0.3333, 1.0, 0.3649], ["N", 0.1667, 0.1667, 0.3649], ["N", 0.3333, 0.5, 0.3649], ["N", 0.5, 0.8333, 0.3649], ["N", 0.5, 0.3333, 0.3649], ["N", 0.6667, 0.6667, 0.3649], ["N", 0.8333, 1.0, 0.3649], ["N", 0.6667, 0.1667, 0.3649], ["N", 0.8333, 0.5, 0.3649], ["N", 0.0, 0.8333, 0.3649], ["N", 1.0, 0.3333, 0.3649], ["H", 0.3333, 1.0, 0.343], ["H", 0.1667, 0.1667, 0.343], ["H", 0.3333, 0.5, 0.343], ["H", 0.5, 0.8333, 0.343], ["H", 0.6667, 0.6667, 0.343], ["H", 0.6667, 0.1667, 0.343], ["H", 0.8333, 0.5, 0.343], ["H", 0.0, 0.8333, 0.343], ["H", 1.0, 0.3333, 0.343], ["Ga", 0.0002, 0.4992, 0.0008], ["Ga", 0.1687, 0.8363, 0.0021], ["Ga", 0.9988, 0.9995, 0.0018], ["Ga", 0.1609, 0.3329, 0.9986], ["Ga", 0.3363, 0.6674, 0.9992], ["Ga", 0.3337, 0.1697, 0.0009], ["Ga", 0.4978, 0.5034, 0.0006], ["Ga", 0.6718, 0.8406, 0.9991], ["Ga", 0.4996, 0.0042, 0.0005], ["Ga", 0.6679, 0.3389, 0.0014], ["Ga", 0.8389, 0.6702, 0.9997], ["Ga", 0.8302, 0.1688, 0.0026], ["N", 0.1695, 0.6671, 0.013], ["N", 0.3347, 0.0044, 0.0146], ["N", 0.1664, 0.1693, 0.0132], ["N", 0.3295, 0.4984, 0.0135], ["N", 0.5022, 0.8368, 0.0128], ["N", 0.5004, 0.3381, 0.0145], ["N", 0.6693, 0.6704, 0.012], ["N", 0.8339, 0.0031, 0.0148], ["N", 0.6625, 0.1704, 0.0147], ["N", 0.8356, 0.5038, 0.0142], ["N", 0.9998, 0.8328, 0.0158], ["N", 0.9996, 0.3348, 0.0151], ["Ga", 0.1672, 0.6663, 0.0553], ["Ga", 0.3338, 0.0009, 0.056], ["Ga", 0.1667, 0.1675, 0.0553], ["Ga", 0.3322, 0.4992, 0.0553], ["Ga", 0.5005, 0.8337, 0.055], ["Ga", 0.5002, 0.334, 0.0559], ["Ga", 0.6676, 0.6674, 0.0549], ["Ga", 0.8333, 1.0, 0.056], ["Ga", 0.6658, 0.1672, 0.0561], ["Ga", 0.834, 0.5009, 0.0558], ["Ga", 0.9996, 0.8329, 0.0564], ["Ga", 0.0007, 0.3338, 0.0561], ["N", 0.0, 0.5, 0.0694], ["N", 0.1667, 0.8333, 0.0694], ["N", 0.0, 0.0, 0.0694], ["N", 0.1667, 0.3333, 0.0694], ["N", 0.3333, 0.6667, 0.0694], ["N", 0.3333, 0.1667, 0.0694], ["N", 0.5, 0.5, 0.0694], ["N", 0.6667, 0.8333, 0.0694], ["N", 0.5, 0.0, 0.0694], ["N", 0.6667, 0.3333, 0.0694], ["N", 0.8333, 0.6667, 0.0694], ["N", 0.8333, 0.1667, 0.0694], ["Ga", 0.0, 0.5, 0.1113], ["Ga", 0.1667, 0.8333, 0.1113], ["Ga", 0.0, 0.0, 0.1113], ["Ga", 0.1667, 0.3333, 0.1113], ["Ga", 0.3333, 0.6667, 0.1113], ["Ga", 0.3333, 0.1667, 0.1113], ["Ga", 0.5, 0.5, 0.1113], ["Ga", 0.6667, 0.8333, 0.1113], ["Ga", 0.5, 0.0, 0.1113], ["Ga", 0.6667, 0.3333, 0.1113], ["Ga", 0.8333, 0.6667, 0.1113], ["Ga", 0.8333, 0.1667, 0.1113], ["N", 0.1667, 0.6667, 0.125], ["N", 0.3333, 1.0, 0.125], ["N", 0.1667, 0.1667, 0.125], ["N", 0.3333, 0.5, 0.125], ["N", 0.5, 0.8333, 0.125], ["N", 0.5, 0.3333, 0.125], ["N", 0.6667, 0.6667, 0.125], ["N", 0.8333, 1.0, 0.125], ["N", 0.6667, 0.1667, 0.125], ["N", 0.8333, 0.5, 0.125], ["N", 0.0, 0.8333, 0.125], ["N", 1.0, 0.3333, 0.125], ["Ga", 0.1667, 0.6667, 0.167], ["Ga", 0.3333, 1.0, 0.167], ["Ga", 0.1667, 0.1667, 0.167], ["Ga", 0.3333, 0.5, 0.167], ["Ga", 0.5, 0.8333, 0.167], ["Ga", 0.5, 0.3333, 0.167], ["Ga", 0.6667, 0.6667, 0.167], ["Ga", 0.8333, 1.0, 0.167], ["Ga", 0.6667, 0.1667, 0.167], ["Ga", 0.8333, 0.5, 0.167], ["Ga", 0.0, 0.8333, 0.167], ["Ga", 1.0, 0.3333, 0.167], ["N", 0.0, 0.5, 0.1807], ["N", 0.1667, 0.8333, 0.1807], ["N", 0.0, 0.0, 0.1807], ["N", 0.1667, 0.3333, 0.1807], ["N", 0.3333, 0.6667, 0.1807], ["N", 0.3333, 0.1667, 0.1807], ["N", 0.5, 0.5, 0.1807], ["N", 0.6667, 0.8333, 0.1807], ["N", 0.5, 0.0, 0.1807], ["N", 0.6667, 0.3333, 0.1807], ["N", 0.8333, 0.6667, 0.1807], ["N", 0.8333, 0.1667, 0.1807], ["Ga", 0.0, 0.5, 0.2226], ["Ga", 0.1667, 0.8333, 0.2226], ["Ga", 0.0, 0.0, 0.2226], ["Ga", 0.1667, 0.3333, 0.2226], ["Ga", 0.3333, 0.6667, 0.2226], ["Ga", 0.3333, 0.1667, 0.2226], ["Ga", 0.5, 0.5, 0.2226], ["Ga", 0.6667, 0.8333, 0.2226], ["Ga", 0.5, 0.0, 0.2226], ["Ga", 0.6667, 0.3333, 0.2226], ["Ga", 0.8333, 0.6667, 0.2226], ["Ga", 0.8333, 0.1667, 0.2226], ["N", 0.1667, 0.6667, 0.2363], ["N", 0.3333, 1.0, 0.2363], ["N", 0.1667, 0.1667, 0.2363], ["N", 0.3333, 0.5, 0.2363], ["N", 0.5, 0.8333, 0.2363], ["N", 0.5, 0.3333, 0.2363], ["N", 0.6667, 0.6667, 0.2363], ["N", 0.8333, 1.0, 0.2363], ["N", 0.6667, 0.1667, 0.2363], ["N", 0.8333, 0.5, 0.2363], ["N", 0.0, 0.8333, 0.2363], ["N", 1.0, 0.3333, 0.2363], ["H", 0.3333, 1.0, 0.2582], ["H", 0.1667, 0.1667, 0.2582], ["H", 0.3333, 0.5, 0.2582], ["H", 0.5, 0.8333, 0.2582], ["H", 0.6667, 0.6667, 0.2582], ["H", 0.6667, 0.1667, 0.2582], ["H", 0.8333, 0.5, 0.2582], ["H", 0.0, 0.8333, 0.2582], ["H", 1.0, 0.3333, 0.2582], ["O", 0.5701, 0.2676, 0.8098], ["Ta", 0.0416, 0.8228, 0.6642], ["Ta", 0.2259, 0.231, 0.8451], ["O", 0.6899, 0.4911, 0.913], ["Ta", 0.1777, 0.2608, 0.7688], ["O", 0.7202, 0.5839, 0.7302], ["O", 0.6362, 0.7547, 0.6865], ["O", 0.1143, 0.0888, 0.872], ["O", 0.6134, 0.8315, 0.8369], ["O", 0.0657, 0.6867, 0.6897], ["O", 0.3325, 0.1321, 0.6391], ["Ta", 0.8845, 0.3471, 0.7725], ["O", 0.5279, 0.6997, 0.7457], ["O", 0.8889, 0.8523, 0.8447], ["O", 0.8432, 0.7069, 0.6414], ["Si", 0.0253, 0.8493, 0.9512], ["Ta", 0.4565, 0.8762, 0.8268], ["O", 0.5195, 0.9986, 0.6421], ["O", 0.245, 0.5259, 0.6851], ["O", 0.7366, 0.1697, 0.7913], ["O", 0.4944, 0.2078, 0.9121], ["O", 0.3195, 0.662, 0.6359], ["O", 0.6697, 0.3889, 0.9624], ["O", 0.8974, 0.0979, 0.9213], ["O", 0.799, 0.1879, 0.7414], ["Ta", 0.711, 0.7447, 0.8283], ["O", 0.0169, 0.4992, 0.6443], ["O", 0.1201, 0.3261, 0.9597], ["O", 0.6644, 0.5981, 0.8566], ["O", 0.2791, 0.2436, 0.6833], ["O", 0.3666, 0.2106, 0.962], ["O", 0.8639, 0.2078, 0.6374], ["O", 0.3372, 0.2348, 0.7691], ["Ta", 0.8976, 0.6038, 0.7169], ["O", 0.1655, 0.3567, 0.857], ["O", 0.3524, 0.8205, 0.6833], ["O", 0.3089, 0.4645, 0.7676], ["O", 0.6764, 0.3475, 0.861], ["O", 0.9759, 0.3187, 0.6924], ["O", 0.4955, 0.1002, 0.7599], ["Ta", 0.2109, 0.6548, 0.6661], ["O", 0.9703, 0.4694, 0.9617], ["O", 0.4877, 0.0179, 0.9611], ["Ta", 0.6136, 0.0302, 0.7575], ["Ta", 0.9205, 0.8878, 0.7603], ["O", 0.8187, 0.8485, 0.8981], ["O", 0.2786, 0.1143, 0.8236], ["O", 0.9179, 0.4947, 0.7463], ["O", 0.3721, 0.957, 0.8054], ["O", 0.9843, 0.7767, 0.744], ["O", 0.1813, 0.337, 0.6391], ["O", 0.0447, 0.3587, 0.9019], ["Ta", 0.9983, 0.898, 0.8798], ["O", 0.5499, 0.8767, 0.783], ["O", 0.6918, 0.8649, 0.6351], ["Ta", 0.7334, 0.9206, 0.9225], ["O", 0.7151, 0.1491, 0.6853], ["O", 0.4427, 0.1239, 0.6886], ["O", 0.8177, 0.3324, 0.9198], ["O", 0.3429, 0.8096, 0.8586], ["Ta", 0.4057, 0.1412, 0.7938], ["O", 0.8587, 0.4175, 0.8069], ["Si", 0.3101, 0.1243, 0.6727], ["Ta", 0.5188, 0.0096, 0.6817], ["O", 0.8108, 0.1771, 0.9646], ["O", 0.8778, 0.0243, 0.6825], ["O", 0.09, 0.5471, 0.8618], ["O", 0.4696, 0.492, 0.6421], ["O", 0.5579, 0.7285, 0.9138], ["O", 0.3439, 0.6856, 0.8091], ["O", 0.4837, 0.4992, 0.9603], ["Ta", 0.7289, 0.2547, 0.8316], ["O", 0.8911, 0.2829, 0.8525], ["O", 0.0695, 0.0478, 0.7736], ["O", 0.0154, 0.6226, 0.9114], ["O", 0.8893, 0.6854, 0.9592], ["O", 0.4443, 0.477, 0.7035], ["O", 0.7058, 0.3369, 0.6403], ["Ta", 0.437, 0.6372, 0.7825], ["O", 0.413, 0.3414, 0.8564], ["O", 0.1787, 0.9773, 0.6837], ["O", 0.3118, 0.8817, 0.9104], ["O", 0.7991, 0.7942, 0.7911], ["Ta", 0.5851, 0.4341, 0.8769], ["O", 0.5617, 0.9568, 0.7209], ["Ta", 0.7992, 0.8528, 0.6628], ["O", 0.9863, 0.9605, 0.9639], ["Ta", 0.504, 0.3525, 0.9406], ["O", 0.2762, 0.6122, 0.9048], ["O", 0.8199, 0.4562, 0.6917], ["O", 0.1612, 0.2522, 0.809], ["Ta", 0.4762, 0.0301, 0.9225], ["O", 0.0013, 0.9599, 0.6423], ["Ta", 0.5907, 0.6321, 0.7168], ["Ta", 0.8406, 0.3252, 0.6625], ["O", 0.0424, 0.3413, 0.7754], ["O", 0.0501, 0.8847, 0.9177], ["Ta", 0.3174, 0.4159, 0.667], ["O", 0.6167, 0.9973, 0.9093], ["O", 0.1517, 0.7848, 0.6381], ["O", 0.6979, 0.8668, 0.9601], ["O", 0.362, 0.6569, 0.9606], ["Si", 0.0432, 0.3844, 0.8681], ["Ta", 0.3999, 0.5861, 0.9278], ["Ta", 0.909, 0.1546, 0.712], ["O", 0.6009, 0.0645, 0.8399], ["Ta", 0.956, 0.2783, 0.938], ["O", 0.4356, 0.4293, 0.9094], ["Ta", 0.861, 0.5043, 0.9335], ["Ta", 0.1845, 0.708, 0.8854], ["O", 0.5493, 0.5974, 0.8045], ["O", 0.0913, 0.8031, 0.8682], ["O", 0.8905, 0.7721, 0.6915], ["O", 0.1632, 0.8549, 0.9637], ["O", 0.0779, 0.2105, 0.7317], ["O", 0.8295, 0.954, 0.7375]]}, "structure_after_r2scan": {"lattice_angstrom": [[9.567, 5.524, 0.0], [-9.567, 5.524, 0.0], [0.0, 0.0, 46.666]], "sites_fractional": [["Ga", 0.0048, 0.5016, 0.603], ["Ga", 0.1687, 0.8296, 0.5991], ["Ga", 0.0026, 0.9978, 0.6026], ["Ga", 0.1657, 0.3334, 0.5999], ["Ga", 0.3348, 0.6663, 0.5975], ["Ga", 0.3341, 0.1632, 0.6012], ["Ga", 0.4963, 0.4982, 0.6025], ["Ga", 0.6673, 0.8359, 0.5969], ["Ga", 0.504, 0.0006, 0.6025], ["Ga", 0.6707, 0.334, 0.602], ["Ga", 0.8337, 0.6696, 0.6019], ["Ga", 0.8368, 0.1692, 0.5996], ["N", 0.1656, 0.6636, 0.5861], ["N", 0.3362, 0.9973, 0.5876], ["N", 0.1669, 0.1646, 0.5882], ["N", 0.3346, 0.4986, 0.5864], ["N", 0.5005, 0.8358, 0.5862], ["N", 0.5018, 0.3333, 0.589], ["N", 0.6642, 0.6637, 0.5878], ["N", 0.8408, 0.0033, 0.5869], ["N", 0.667, 0.1664, 0.5873], ["N", 0.8377, 0.5043, 0.5887], ["N", 0.0025, 0.8337, 0.5873], ["N", 0.0032, 0.338, 0.5865], ["Ga", 0.1652, 0.6654, 0.545], ["Ga", 0.3343, 0.9996, 0.5458], ["Ga", 0.1662, 0.1659, 0.5461], ["Ga", 0.3338, 0.4993, 0.5452], ["Ga", 0.4997, 0.8347, 0.5448], ["Ga", 0.5006, 0.3336, 0.5464], ["Ga", 0.6661, 0.6649, 0.5457], ["Ga", 0.8359, 0.0017, 0.5452], ["Ga", 0.6662, 0.1665, 0.5458], ["Ga", 0.8346, 0.5009, 0.5465], ["Ga", 1.0, 0.8336, 0.5457], ["Ga", 0.0008, 0.335, 0.5454], ["N", 0.0, 0.5, 0.5319], ["N", 0.1667, 0.8333, 0.5319], ["N", 0.0, 0.0, 0.5319], ["N", 0.1667, 0.3333, 0.5319], ["N", 0.3333, 0.6667, 0.5319], ["N", 0.3333, 0.1667, 0.5319], ["N", 0.5, 0.5, 0.5319], ["N", 0.6667, 0.8333, 0.5319], ["N", 0.5, 0.0, 0.5319], ["N", 0.6667, 0.3333, 0.5319], ["N", 0.8333, 0.6667, 0.5319], ["N", 0.8333, 0.1667, 0.5319], ["Ga", 0.0, 0.5, 0.4899], ["Ga", 0.1667, 0.8333, 0.4899], ["Ga", 0.0, 0.0, 0.4899], ["Ga", 0.1667, 0.3333, 0.4899], ["Ga", 0.3333, 0.6667, 0.4899], ["Ga", 0.3333, 0.1667, 0.4899], ["Ga", 0.5, 0.5, 0.4899], ["Ga", 0.6667, 0.8333, 0.4899], ["Ga", 0.5, 0.0, 0.4899], ["Ga", 0.6667, 0.3333, 0.4899], ["Ga", 0.8333, 0.6667, 0.4899], ["Ga", 0.8333, 0.1667, 0.4899], ["N", 0.1667, 0.6667, 0.4762], ["N", 0.3333, 1.0, 0.4762], ["N", 0.1667, 0.1667, 0.4762], ["N", 0.3333, 0.5, 0.4762], ["N", 0.5, 0.8333, 0.4762], ["N", 0.5, 0.3333, 0.4762], ["N", 0.6667, 0.6667, 0.4762], ["N", 0.8333, 1.0, 0.4762], ["N", 0.6667, 0.1667, 0.4762], ["N", 0.8333, 0.5, 0.4762], ["N", 0.0, 0.8333, 0.4762], ["N", 1.0, 0.3333, 0.4762], ["Ga", 0.1667, 0.6667, 0.4343], ["Ga", 0.3333, 1.0, 0.4343], ["Ga", 0.1667, 0.1667, 0.4343], ["Ga", 0.3333, 0.5, 0.4343], ["Ga", 0.5, 0.8333, 0.4343], ["Ga", 0.5, 0.3333, 0.4343], ["Ga", 0.6667, 0.6667, 0.4343], ["Ga", 0.8333, 1.0, 0.4343], ["Ga", 0.6667, 0.1667, 0.4343], ["Ga", 0.8333, 0.5, 0.4343], ["Ga", 0.0, 0.8333, 0.4343], ["Ga", 1.0, 0.3333, 0.4343], ["N", 0.0, 0.5, 0.4206], ["N", 0.1667, 0.8333, 0.4206], ["N", 0.0, 0.0, 0.4206], ["N", 0.1667, 0.3333, 0.4206], ["N", 0.3333, 0.6667, 0.4206], ["N", 0.3333, 0.1667, 0.4206], ["N", 0.5, 0.5, 0.4206], ["N", 0.6667, 0.8333, 0.4206], ["N", 0.5, 0.0, 0.4206], ["N", 0.6667, 0.3333, 0.4206], ["N", 0.8333, 0.6667, 0.4206], ["N", 0.8333, 0.1667, 0.4206], ["Ga", 0.0, 0.5, 0.3786], ["Ga", 0.1667, 0.8333, 0.3786], ["Ga", 0.0, 0.0, 0.3786], ["Ga", 0.1667, 0.3333, 0.3786], ["Ga", 0.3333, 0.6667, 0.3786], ["Ga", 0.3333, 0.1667, 0.3786], ["Ga", 0.5, 0.5, 0.3786], ["Ga", 0.6667, 0.8333, 0.3786], ["Ga", 0.5, 0.0, 0.3786], ["Ga", 0.6667, 0.3333, 0.3786], ["Ga", 0.8333, 0.6667, 0.3786], ["Ga", 0.8333, 0.1667, 0.3786], ["N", 0.1667, 0.6667, 0.3649], ["N", 0.3333, 1.0, 0.3649], ["N", 0.1667, 0.1667, 0.3649], ["N", 0.3333, 0.5, 0.3649], ["N", 0.5, 0.8333, 0.3649], ["N", 0.5, 0.3333, 0.3649], ["N", 0.6667, 0.6667, 0.3649], ["N", 0.8333, 1.0, 0.3649], ["N", 0.6667, 0.1667, 0.3649], ["N", 0.8333, 0.5, 0.3649], ["N", 0.0, 0.8333, 0.3649], ["N", 1.0, 0.3333, 0.3649], ["H", 0.3333, 1.0, 0.343], ["H", 0.1667, 0.1667, 0.343], ["H", 0.3333, 0.5, 0.343], ["H", 0.5, 0.8333, 0.343], ["H", 0.6667, 0.6667, 0.343], ["H", 0.6667, 0.1667, 0.343], ["H", 0.8333, 0.5, 0.343], ["H", 0.0, 0.8333, 0.343], ["H", 1.0, 0.3333, 0.343], ["Ga", 0.9979, 0.497, 0.0003], ["Ga", 0.1665, 0.834, 0.0011], ["Ga", 0.9971, 0.9965, 0.0011], ["Ga", 0.1586, 0.3308, 0.9983], ["Ga", 0.3341, 0.6649, 0.9993], ["Ga", 0.3312, 0.1665, 0.0016], ["Ga", 0.4959, 0.5011, 0.0013], ["Ga", 0.6698, 0.838, 0.9988], ["Ga", 0.4972, 0.001, 0.9999], ["Ga", 0.666, 0.3366, 0.0018], ["Ga", 0.837, 0.6679, 0.9993], ["Ga", 0.8289, 0.1665, 0.0027], ["N", 0.1673, 0.6652, 0.0127], ["N", 0.3324, 0.0009, 0.0144], ["N", 0.1639, 0.1673, 0.0131], ["N", 0.3272, 0.4957, 0.0137], ["N", 0.5006, 0.8346, 0.0127], ["N", 0.4986, 0.3357, 0.0148], ["N", 0.668, 0.6683, 0.0121], ["N", 0.8326, 0.0004, 0.0145], ["N", 0.6604, 0.1675, 0.0144], ["N", 0.834, 0.5021, 0.0141], ["N", 0.9983, 0.8304, 0.0154], ["N", 0.998, 0.3333, 0.0149], ["Ga", 0.1669, 0.6663, 0.0551], ["Ga", 0.3334, 0.0001, 0.0559], ["Ga", 0.166, 0.1673, 0.0552], ["Ga", 0.3316, 0.4988, 0.0554], ["Ga", 0.5003, 0.8336, 0.055], ["Ga", 0.4999, 0.3337, 0.0561], ["Ga", 0.6677, 0.6674, 0.0549], ["Ga", 0.8333, 0.9996, 0.0559], ["Ga", 0.6653, 0.1666, 0.056], ["Ga", 0.834, 0.501, 0.0557], ["Ga", 0.9996, 0.8326, 0.0562], ["Ga", 0.0006, 0.3337, 0.0559], ["N", 0.0, 0.5, 0.0694], ["N", 0.1667, 0.8333, 0.0694], ["N", 0.0, 0.0, 0.0694], ["N", 0.1667, 0.3333, 0.0694], ["N", 0.3333, 0.6667, 0.0694], ["N", 0.3333, 0.1667, 0.0694], ["N", 0.5, 0.5, 0.0694], ["N", 0.6667, 0.8333, 0.0694], ["N", 0.5, 0.0, 0.0694], ["N", 0.6667, 0.3333, 0.0694], ["N", 0.8333, 0.6667, 0.0694], ["N", 0.8333, 0.1667, 0.0694], ["Ga", 0.0, 0.5, 0.1113], ["Ga", 0.1667, 0.8333, 0.1113], ["Ga", 0.0, 0.0, 0.1113], ["Ga", 0.1667, 0.3333, 0.1113], ["Ga", 0.3333, 0.6667, 0.1113], ["Ga", 0.3333, 0.1667, 0.1113], ["Ga", 0.5, 0.5, 0.1113], ["Ga", 0.6667, 0.8333, 0.1113], ["Ga", 0.5, 0.0, 0.1113], ["Ga", 0.6667, 0.3333, 0.1113], ["Ga", 0.8333, 0.6667, 0.1113], ["Ga", 0.8333, 0.1667, 0.1113], ["N", 0.1667, 0.6667, 0.125], ["N", 0.3333, 1.0, 0.125], ["N", 0.1667, 0.1667, 0.125], ["N", 0.3333, 0.5, 0.125], ["N", 0.5, 0.8333, 0.125], ["N", 0.5, 0.3333, 0.125], ["N", 0.6667, 0.6667, 0.125], ["N", 0.8333, 1.0, 0.125], ["N", 0.6667, 0.1667, 0.125], ["N", 0.8333, 0.5, 0.125], ["N", 0.0, 0.8333, 0.125], ["N", 1.0, 0.3333, 0.125], ["Ga", 0.1667, 0.6667, 0.167], ["Ga", 0.3333, 1.0, 0.167], ["Ga", 0.1667, 0.1667, 0.167], ["Ga", 0.3333, 0.5, 0.167], ["Ga", 0.5, 0.8333, 0.167], ["Ga", 0.5, 0.3333, 0.167], ["Ga", 0.6667, 0.6667, 0.167], ["Ga", 0.8333, 1.0, 0.167], ["Ga", 0.6667, 0.1667, 0.167], ["Ga", 0.8333, 0.5, 0.167], ["Ga", 0.0, 0.8333, 0.167], ["Ga", 1.0, 0.3333, 0.167], ["N", 0.0, 0.5, 0.1807], ["N", 0.1667, 0.8333, 0.1807], ["N", 0.0, 0.0, 0.1807], ["N", 0.1667, 0.3333, 0.1807], ["N", 0.3333, 0.6667, 0.1807], ["N", 0.3333, 0.1667, 0.1807], ["N", 0.5, 0.5, 0.1807], ["N", 0.6667, 0.8333, 0.1807], ["N", 0.5, 0.0, 0.1807], ["N", 0.6667, 0.3333, 0.1807], ["N", 0.8333, 0.6667, 0.1807], ["N", 0.8333, 0.1667, 0.1807], ["Ga", 0.0, 0.5, 0.2226], ["Ga", 0.1667, 0.8333, 0.2226], ["Ga", 0.0, 0.0, 0.2226], ["Ga", 0.1667, 0.3333, 0.2226], ["Ga", 0.3333, 0.6667, 0.2226], ["Ga", 0.3333, 0.1667, 0.2226], ["Ga", 0.5, 0.5, 0.2226], ["Ga", 0.6667, 0.8333, 0.2226], ["Ga", 0.5, 0.0, 0.2226], ["Ga", 0.6667, 0.3333, 0.2226], ["Ga", 0.8333, 0.6667, 0.2226], ["Ga", 0.8333, 0.1667, 0.2226], ["N", 0.1667, 0.6667, 0.2363], ["N", 0.3333, 1.0, 0.2363], ["N", 0.1667, 0.1667, 0.2363], ["N", 0.3333, 0.5, 0.2363], ["N", 0.5, 0.8333, 0.2363], ["N", 0.5, 0.3333, 0.2363], ["N", 0.6667, 0.6667, 0.2363], ["N", 0.8333, 1.0, 0.2363], ["N", 0.6667, 0.1667, 0.2363], ["N", 0.8333, 0.5, 0.2363], ["N", 0.0, 0.8333, 0.2363], ["N", 1.0, 0.3333, 0.2363], ["H", 0.3333, 1.0, 0.2582], ["H", 0.1667, 0.1667, 0.2582], ["H", 0.3333, 0.5, 0.2582], ["H", 0.5, 0.8333, 0.2582], ["H", 0.6667, 0.6667, 0.2582], ["H", 0.6667, 0.1667, 0.2582], ["H", 0.8333, 0.5, 0.2582], ["H", 0.0, 0.8333, 0.2582], ["H", 1.0, 0.3333, 0.2582], ["O", 0.5411, 0.2314, 0.8075], ["Ta", 0.0364, 0.8244, 0.6654], ["Ta", 0.2059, 0.1981, 0.8409], ["O", 0.6756, 0.4684, 0.912], ["Ta", 0.1809, 0.2571, 0.7672], ["O", 0.7129, 0.5506, 0.7289], ["O", 0.626, 0.7301, 0.6839], ["O", 0.0652, 0.04, 0.8626], ["O", 0.587, 0.7933, 0.8381], ["O", 0.0715, 0.696, 0.6916], ["O", 0.3235, 0.1272, 0.6391], ["Ta", 0.8839, 0.3408, 0.7721], ["O", 0.5507, 0.6908, 0.7448], ["O", 0.8463, 0.7597, 0.8472], ["O", 0.8372, 0.7087, 0.641], ["Si", 0.0179, 0.8411, 0.95], ["Ta", 0.4359, 0.8449, 0.8245], ["O", 0.5203, 0.007, 0.642], ["O", 0.2466, 0.5342, 0.6857], ["O", 0.7354, 0.1518, 0.7894], ["O", 0.4821, 0.1971, 0.9118], ["O", 0.3196, 0.6687, 0.6362], ["O", 0.6645, 0.381, 0.9626], ["O", 0.8849, 0.083, 0.9217], ["O", 0.7965, 0.2048, 0.7394], ["Ta", 0.6726, 0.6959, 0.8293], ["O", 0.0177, 0.5055, 0.6442], ["O", 0.1173, 0.3215, 0.9591], ["O", 0.5958, 0.5385, 0.8562], ["O", 0.2657, 0.2412, 0.6821], ["O", 0.3593, 0.198, 0.9625], ["O", 0.862, 0.2116, 0.6372], ["O", 0.3084, 0.1887, 0.7628], ["Ta", 0.9033, 0.6063, 0.7191], ["O", 0.1189, 0.3027, 0.852], ["O", 0.3523, 0.8306, 0.6829], ["O", 0.3037, 0.4577, 0.7591], ["O", 0.6453, 0.31, 0.8593], ["O", 0.9825, 0.3156, 0.69], ["O", 0.4909, 0.0686, 0.7595], ["Ta", 0.2123, 0.6629, 0.6666], ["O", 0.9633, 0.4633, 0.9614], ["O", 0.4771, 0.0054, 0.9605], ["Ta", 0.6231, 0.0119, 0.7564], ["Ta", 0.8949, 0.8991, 0.7653], ["O", 0.8006, 0.8344, 0.897], ["O", 0.2459, 0.0784, 0.8178], ["O", 0.936, 0.507, 0.7485], ["O", 0.3454, 0.921, 0.8034], ["O", 0.9502, 0.788, 0.7458], ["O", 0.1753, 0.3432, 0.6389], ["O", 0.0296, 0.334, 0.9001], ["Ta", 0.9739, 0.862, 0.8778], ["O", 0.5355, 0.8518, 0.7811], ["O", 0.6864, 0.8707, 0.6353], ["Ta", 0.7188, 0.907, 0.9217], ["O", 0.7159, 0.1624, 0.6849], ["O", 0.4397, 0.1305, 0.6885], ["O", 0.8103, 0.3194, 0.9202], ["O", 0.3272, 0.7797, 0.8568], ["Ta", 0.3832, 0.1033, 0.7896], ["O", 0.8319, 0.395, 0.806], ["Si", 0.3038, 0.125, 0.6727], ["Ta", 0.52, 0.0189, 0.6816], ["O", 0.8076, 0.1688, 0.9647], ["O", 0.8565, 0.0067, 0.6858], ["O", 0.0777, 0.5202, 0.8609], ["O", 0.463, 0.4884, 0.6421], ["O", 0.5406, 0.7142, 0.9143], ["O", 0.3313, 0.6562, 0.8061], ["O", 0.4785, 0.4903, 0.9611], ["Ta", 0.7058, 0.2274, 0.8293], ["O", 0.863, 0.2594, 0.8519], ["O", 0.0374, 0.0614, 0.7808], ["O", 0.0015, 0.6058, 0.9102], ["O", 0.8815, 0.6781, 0.9585], ["O", 0.4352, 0.4631, 0.7038], ["O", 0.708, 0.3467, 0.6404], ["Ta", 0.431, 0.62, 0.7787], ["O", 0.3676, 0.2713, 0.8622], ["O", 0.1739, 0.9789, 0.6846], ["O", 0.3021, 0.8631, 0.9087], ["O", 0.7798, 0.7926, 0.7949], ["Ta", 0.5505, 0.3846, 0.8784], ["O", 0.5707, 0.9571, 0.7181], ["Ta", 0.7888, 0.8463, 0.6622], ["O", 0.9845, 0.9554, 0.9634], ["Ta", 0.4957, 0.3428, 0.9418], ["O", 0.2592, 0.5905, 0.9054], ["O", 0.8377, 0.4626, 0.693], ["O", 0.2353, 0.2998, 0.8058], ["Ta", 0.461, 0.0149, 0.9219], ["O", 0.9959, 0.9609, 0.6433], ["Ta", 0.5935, 0.6113, 0.7148], ["Ta", 0.844, 0.3339, 0.662], ["O", 0.0376, 0.329, 0.778], ["O", 0.0357, 0.8706, 0.9161], ["Ta", 0.3105, 0.4176, 0.6668], ["O", 0.6044, 0.9871, 0.9086], ["O", 0.1456, 0.787, 0.6388], ["O", 0.6896, 0.8565, 0.9597], ["O", 0.3523, 0.6461, 0.9609], ["Si", 0.0195, 0.3539, 0.8662], ["Ta", 0.3856, 0.5697, 0.9285], ["Ta", 0.8997, 0.1574, 0.7112], ["O", 0.5832, 0.0335, 0.8357], ["Ta", 0.9492, 0.2656, 0.9373], ["O", 0.4198, 0.4111, 0.9109], ["Ta", 0.8498, 0.4913, 0.9333], ["Ta", 0.1711, 0.684, 0.8843], ["O", 0.534, 0.5665, 0.8007], ["O", 0.0863, 0.7841, 0.8673], ["O", 0.8824, 0.7625, 0.6918], ["O", 0.1557, 0.846, 0.9626], ["O", 0.0611, 0.1937, 0.7315], ["O", 0.7934, 0.9676, 0.7455]]}, "definitions": "The barrier for holes is the channel's valence edge less the insulator's, and that for electrons is the insulator's conduction edge less the channel's. By our own rule, the glass's valence edge passes over one filled level for every 20 anions, which in oxides usually puts it 0.2 to 0.7 eV under the highest, and with nitrogen can put it further. Its conduction edge passes over up to as many empty levels that are spread over fewer than ten atoms.", "run_times": ["r²SCAN and HSE06 on the channel's crystal (4 atoms): 11 s on 16 vCPUs (Intel Xeon).", "melt, quench and vibrations of the glass with PET-MAD, 6 runs (100 atoms): 1,555 to 1,980 s each on 4 vCPUs (AMD EPYC).", "r²SCAN relaxation of the glass in the DFT code, 6 runs (100 atoms): 198 to 371 s each on 16 vCPUs (AMD EPYC, Intel Xeon).", "levels of the glass in the DFT code, once with HSE06 and twice with dielectric-dependent PBE0, 6 runs (100 atoms): 230 to 503 s each on 16 vCPUs (AMD EPYC, Intel Xeon).", "melt and quench of the insulator on the channel with PET-MAD, 10 runs (284 atoms): 719 to 1,578 s each on 16 vCPUs (AMD EPYC, Intel Xeon).", "r²SCAN relaxation of the stack in the DFT code, 10 runs (374 atoms): 384 to 669 s each on 16 vCPUs (AMD EPYC, Intel Xeon)."]}